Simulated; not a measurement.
{"material": "amorphous SiO₂/largely crystalline HfO₂ with an oxide layer of 75% Ti and 25% Pr", "family": "dipole layers between amorphous silica and largely crystalline hafnia", "design": {"dopant": "Ti", "codopant": "Pr", "share": 25}, "added_cations_1e14_per_cm2": {"Pr": 1.81, "Ti": 5.44}, "method": "Learned potentials made this structure. NEP89 quenched the two films, and PET-MAD relaxed them, and then, with every mass set to 25 u, melted the middle of the stack at 5000 K, held it at 3200 K for 4.5 ps, cooled it to 1400 K in 9 ps and then to 100 K, and relaxed it. r²SCAN in our DFT code at 500 eV (PAW, Γ point, dipole correction) then relaxed it for up to 12 steps, towards 0.12 eV/Å. Atoms tagged 0 stayed where the potentials put them, and those tagged 2 moved as one body. The undoped stacks' and crystalline oxides' values were calculated beforehand in our DFT code, with the same PAW files. A threshold shift is the vacuum step of a blank, which is the same stack with a layer of HfO₂, less this stack's. The learned potential is poor for open 4f shells, so it melted La in place of Pr, and only the DFT relaxation tells the two apart. There Pr is trivalent, with its 4f electrons held in the core, so their levels are left out of the gap.", "check_against_measurements": "This method missed its check: for six elements, differences between mean shifts were 0.32 V off, where 0.25 was allowed and predicting no change gives 0.44. That supports a large change's direction, and not its size. The other quantities are unchecked. No measured shift was compared for Pr. Measured with Ti alone, in other stacks: about +0.25 V for 1 nm of its oxide (Maeng et al., Applied Physics Letters 96, 082905, 2010).", "limits": "There is no silicon channel, gate metal or fixed charge, and the layer was put at the interface by hand. The potentials have no explicit long-range electrostatics. PET-MAD's energies favour large dipoles more than r²SCAN's do, so it probably exaggerates differences between layers. The slab's free faces can set its gap. The melt's height is fixed by an assumed volume for each oxide, which the added thickness mostly repeats.", "note": "This is one small glass. Its step scatters from glass to glass by 0.6 to 1.2 V, depending on the layer, so only the mean of many is a prediction. A state's shares are as our DFT code divides it among the atoms, and another division would give other shares.", "caution": "Some of these results are doubtful; see the notes after them.", "zero_of_the_shifts": "The blank only adds HfO₂ to HfO₂, which should shift nothing, yet its vacuum step lies 0.26 ± 0.05 V from that of the stack with no layer, for an unknown cause. So the zero of these shifts is unsure by about that much, and those from the blank were mostly more negative than the measured ones. This layer's mean shift is negative from the blank and positive from the stack with no layer, so the calculation doesn't show which way it moves a threshold.", "threshold_shift_of_all_cells_V": {"mean": -0.144, "standard_error": 0.068, "cells": 127, "mean_from_the_stack_with_no_layer": 0.122}, "r2SCAN": {"vacuum_step_hafnia_less_silica_eV": -0.362, "slab_gap_eV": 3.304, "highest_filled_state_shares": {"Si": 0.0, "O": 0.95, "Hf": 0.05, "Pr": 0.0, "Ti": 0.0}, "lowest_empty_state_shares": {"Si": 0.01, "O": 0.21, "Hf": 0.03, "Pr": 0.0, "Ti": 0.74}, "threshold_shift_V": -1.479, "largest_force_left_eV_per_angstrom": 0.041, "dopants": {"Pr": {"effective_coordination_number": 6.99, "oxygen_bond_angstrom": 2.485, "share_of_its_oxygens_on_Si": 0.17, "share_of_its_oxygens_on_Hf": 0.67}, "Ti": {"effective_coordination_number": 4.62, "oxygen_bond_angstrom": 1.875, "share_of_its_oxygens_on_Si": 0.28, "share_of_its_oxygens_on_Hf": 0.56}}, "Si_O_Si_bridges": 43, "oxygens_on_one_Si": 9, "O_O_bonds": 0}, "structure_from_the_learned_potentials": {"cell_angstrom": [10.5, 10.5, 29.0], "elements": "Si O O O O Si Si O O O Si O Si O O Si Si O Si Si O O O O O O O Si O O Si O O O O O O O Si O Si Si O O Si O Si O O O O Si O O O O Si O O O Si O O Si O O Si O O Si Si Si O O O O Hf O O Hf Hf O O O O O Hf O O O O O Hf O O O Hf O O O O O O Hf O O Hf Hf Hf O O O O O Hf O O Hf Hf Hf O O Hf O O Hf O O O O Hf Hf O O Hf O Hf O Hf Hf O Hf Hf O O O O Pr O O Ti O O O O O Ti Ti Ti O Pr O Ti Ti O O O", "tags": "11111010010010001101010101001101001111001001101010010010000111100101101111211121121112111212112221221111212212122111111222222121212211222212222211111111111111111111111", "positions_angstrom": [[8.038, 4.618, 11.603], [6.454, 9.809, 12.596], [2.827, 8.62, 11.525], [8.993, 10.066, 11.773], [7.797, 3.592, 10.41], [1.683, 9.349, 5.946], [9.218, 6.739, 9.654], [3.358, 4.165, 8.542], [4.925, 0.256, 5.704], [8.465, 7.781, 10.624], [9.61, 0.079, 6.131], [5.833, 0.377, 8.171], [3.918, 2.33, 11.604], [0.012, 7.313, 8.823], [5.95, 8.423, 5.374], [5.747, 9.278, 8.441], [8.212, 2.068, 10.04], [0.46, 3.92, 12.456], [7.364, 8.308, 6.219], [5.318, 5.1, 12.479], [2.105, 6.207, 7.79], [8.365, 7.524, 15.621], [8.967, 1.576, 5.953], [6.73, 5.567, 11.73], [4.511, 8.769, 7.495], [5.676, 9.292, 10.072], [7.072, 8.589, 7.802], [4.584, 9.181, 5.901], [9.675, 1.763, 10.718], [1.023, 0.214, 12.076], [1.116, 0.447, 8.251], [2.984, 2.321, 12.93], [8.209, 4.13, 6.643], [3.106, 8.949, 5.223], [0.301, 7.144, 15.377], [1.705, 6.243, 12.086], [7.15, 0.984, 10.541], [4.817, 0.978, 11.603], [8.014, 2.541, 6.875], [8.266, 6.064, 8.543], [9.34, 8.525, 11.794], [0.682, 6.831, 7.418], [0.907, 7.991, 6.34], [0.347, 8.347, 11.227], [6.029, 10.491, 11.191], [1.533, 2.036, 8.236], [9.989, 0.815, 12.025], [8.243, 2.182, 8.447], [1.374, 4.893, 9.967], [2.145, 10.183, 7.258], [6.48, 2.259, 6.467], [1.492, 9.49, 11.104], [10.131, 0.107, 7.688], [10.202, 5.732, 6.762], [4.732, 3.792, 11.7], [7.892, 6.78, 6.049], [8.597, 5.654, 6.993], [3.987, 2.076, 7.276], [8.492, 9.428, 5.811], [9.541, 5.542, 10.94], [0.74, 5.099, 11.439], [3.464, 6.514, 10.059], [8.306, 3.9, 12.975], [5.31, 1.259, 6.908], [0.48, 10.253, 5.252], [3.318, 2.205, 10.066], [3.064, 2.584, 8.474], [1.444, 10.178, 9.645], [4.326, 6.433, 12.471], [2.675, 5.5, 9.109], [3.081, 6.994, 11.582], [9.668, 8.197, 14.865], [10.26, 9.628, 15.291], [1.632, 8.16, 17.676], [1.987, 9.343, 21.963], [0.346, 5.377, 17.146], [6.56, 3.32, 15.203], [3.038, 0.706, 15.512], [8.985, 9.343, 21.962], [2.114, 1.66, 19.6], [5.385, 6.82, 19.609], [3.737, 9.016, 23.776], [7.462, 5.043, 16.175], [5.651, 0.223, 18.03], [9.355, 0.648, 17.782], [1.982, 1.37, 21.762], [8.988, 7.034, 19.714], [0.254, 5.433, 19.999], [9.002, 8.567, 18.211], [5.486, 4.091, 21.962], [4.021, 2.683, 19.189], [8.987, 4.094, 21.965], [7.164, 9.368, 18.426], [0.271, 2.687, 19.976], [3.736, 1.324, 23.716], [0.235, 6.576, 23.726], [3.738, 10.455, 22.245], [9.129, 3.381, 18.23], [7.236, 6.574, 23.721], [1.987, 4.094, 21.96], [0.352, 7.99, 19.869], [7.364, 0.192, 20.034], [1.869, 3.256, 18.218], [5.488, 1.38, 19.644], [0.239, 3.765, 23.775], [7.153, 8.019, 19.933], [5.486, 7.87, 23.352], [0.235, 10.457, 22.246], [7.217, 4.367, 18.298], [7.235, 3.765, 23.777], [0.099, 0.195, 20.126], [0.235, 9.018, 23.775], [8.984, 1.371, 21.765], [3.742, 5.54, 20.202], [2.188, 6.872, 19.653], [5.831, 8.024, 17.758], [2.624, 5.752, 17.954], [9.016, 1.729, 19.589], [0.266, 9.554, 18.509], [8.985, 7.871, 23.352], [8.987, 6.622, 21.768], [3.737, 6.574, 23.724], [5.485, 2.619, 23.351], [5.484, 1.37, 21.765], [0.236, 1.324, 23.718], [3.804, 4.045, 17.7], [7.234, 9.016, 23.776], [0.658, 2.322, 15.136], [5.484, 6.618, 21.768], [5.772, 1.672, 14.421], [8.986, 2.619, 23.351], [1.985, 7.872, 23.355], [7.106, 2.692, 19.539], [7.175, 5.439, 20.097], [0.236, 5.209, 22.252], [5.487, 9.341, 21.959], [3.737, 5.208, 22.25], [7.237, 1.323, 23.722], [9.469, 0.945, 15.678], [7.236, 5.206, 22.25], [1.985, 6.622, 21.771], [1.986, 2.619, 23.347], [7.237, 10.457, 22.248], [3.736, 3.765, 23.775], [5.38, 5.454, 18.062], [3.757, 8.045, 19.492], [9.576, 1.442, 13.424], [3.707, 9.586, 17.096], [3.355, 7.177, 15.808], [5.289, 9.184, 15.221], [9.91, 3.381, 13.975], [8.608, 5.948, 18.108], [3.361, 3.552, 15.83], [9.278, 7.958, 13.29], [8.441, 2.653, 15.336], [7.756, 10.446, 15.372], [2.569, 2.198, 14.807], [1.793, 6.735, 16.531], [6.261, 10.428, 14.358], [5.658, 4.829, 14.047], [5.782, 6.921, 15.664], [1.837, 0.335, 18.141], [9.21, 5.887, 16.248], [0.293, 4.145, 18.626], [5.847, 3.212, 17.064], [9.812, 4.886, 14.849], [3.728, 0.371, 20.168]]}, "structure_after_r2SCAN": {"cell_angstrom": [10.5, 10.5, 29.0], "elements": "Si O O O O Si Si O O O Si O Si O O Si Si O Si Si O O O O O O O Si O O Si O O O O O O O Si O Si Si O O Si O Si O O O O Si O O O O Si O O O Si O O Si O O Si O O Si Si Si O O O O Hf O O Hf Hf O O O O O Hf O O O O O Hf O O O Hf O O O O O O Hf O O Hf Hf Hf O O O O O Hf O O Hf Hf Hf O O Hf O O Hf O O O O Hf Hf O O Hf O Hf O Hf Hf O Hf Hf O O O O Pr O O Ti O O O O O Ti Ti Ti O Pr O Ti Ti O O O", "tags": "11111010010010001101010101001101001111001001101010010010000111100101101111211121121112111212112221221111212212122111111222222121212211222212222211111111111111111111111", "positions_angstrom": [[8.056, 4.705, 11.584], [6.635, 9.902, 12.555], [2.854, 8.662, 11.512], [9.079, 10.158, 11.631], [7.884, 3.65, 10.412], [1.683, 9.349, 5.946], [9.206, 6.777, 9.625], [3.358, 4.165, 8.542], [4.925, 0.256, 5.704], [8.462, 7.892, 10.495], [9.61, 0.079, 6.131], [5.833, 0.377, 8.171], [4.012, 2.39, 11.538], [0.012, 7.313, 8.823], [5.95, 8.423, 5.374], [5.747, 9.278, 8.441], [8.268, 2.125, 10.03], [0.444, 3.892, 12.276], [7.364, 8.308, 6.219], [5.361, 5.196, 12.361], [2.105, 6.207, 7.79], [8.486, 7.737, 15.451], [8.967, 1.576, 5.953], [6.759, 5.672, 11.593], [4.511, 8.769, 7.495], [5.714, 9.33, 10.078], [7.072, 8.589, 7.802], [4.584, 9.181, 5.901], [9.763, 1.822, 10.611], [1.08, 0.285, 12.048], [1.116, 0.447, 8.251], [3.032, 2.47, 12.806], [8.209, 4.13, 6.643], [3.106, 8.949, 5.223], [0.426, 7.384, 15.109], [1.72, 6.26, 12.05], [7.185, 1.067, 10.524], [4.88, 1.02, 11.601], [8.014, 2.541, 6.875], [8.266, 6.064, 8.543], [9.354, 8.613, 11.649], [0.682, 6.831, 7.418], [0.907, 7.991, 6.34], [0.386, 8.392, 11.18], [6.1, 10.547, 11.175], [1.533, 2.036, 8.236], [10.06, 0.903, 11.936], [8.243, 2.182, 8.447], [1.351, 4.926, 9.918], [2.145, 10.183, 7.258], [6.48, 2.259, 6.467], [1.528, 9.539, 11.098], [10.131, 0.107, 7.688], [10.202, 5.732, 6.762], [4.829, 3.856, 11.593], [7.892, 6.78, 6.049], [8.597, 5.654, 6.993], [3.987, 2.076, 7.276], [8.492, 9.428, 5.811], [9.542, 5.64, 10.937], [0.734, 5.15, 11.382], [3.456, 6.544, 10.025], [8.242, 4.033, 13.0], [5.31, 1.259, 6.908], [0.48, 10.253, 5.252], [3.376, 2.195, 10.034], [3.064, 2.584, 8.474], [1.48, 10.196, 9.631], [4.353, 6.497, 12.384], [2.675, 5.5, 9.109], [3.083, 7.041, 11.544], [9.739, 8.368, 14.609], [10.301, 9.841, 14.836], [1.855, 8.421, 17.353], [2.269, 9.713, 21.614], [0.601, 5.586, 16.772], [6.767, 3.523, 14.967], [3.233, 0.916, 15.309], [9.267, 9.713, 21.612], [2.368, 1.96, 19.277], [5.662, 7.209, 19.252], [4.019, 9.387, 23.426], [7.705, 5.245, 15.885], [5.851, 0.56, 17.692], [9.659, 0.942, 17.541], [2.264, 1.74, 21.412], [9.205, 7.414, 19.366], [0.563, 5.783, 19.65], [9.306, 8.892, 17.862], [5.768, 4.461, 21.612], [4.265, 3.039, 18.931], [9.269, 4.465, 21.615], [7.45, 9.775, 17.916], [0.533, 3.037, 19.676], [4.018, 1.694, 23.366], [0.517, 6.946, 23.377], [4.02, 10.826, 21.896], [9.376, 3.7, 17.94], [7.518, 6.945, 23.372], [2.269, 4.465, 21.61], [0.61, 8.335, 19.604], [7.652, 0.546, 19.623], [2.117, 3.525, 17.892], [5.748, 1.724, 19.297], [0.521, 4.135, 23.425], [7.419, 8.406, 19.511], [5.768, 8.241, 23.002], [0.517, 10.828, 21.896], [7.464, 4.68, 18.012], [7.517, 4.135, 23.427], [0.414, 0.567, 19.814], [0.517, 9.389, 23.425], [9.266, 1.741, 21.415], [4.031, 5.906, 19.846], [2.432, 7.191, 19.324], [6.076, 8.383, 17.413], [2.83, 6.034, 17.658], [9.265, 2.07, 19.29], [0.554, 9.848, 18.254], [9.267, 8.241, 23.003], [9.269, 6.992, 21.418], [4.019, 6.945, 23.374], [5.767, 2.989, 23.002], [5.766, 1.74, 21.416], [0.518, 1.695, 23.368], [4.036, 4.347, 17.42], [7.516, 9.386, 23.426], [0.76, 2.455, 14.959], [5.766, 6.988, 21.418], [6.004, 1.83, 14.26], [9.268, 2.99, 23.001], [2.267, 8.242, 23.006], [7.362, 3.05, 19.256], [7.416, 5.818, 19.747], [0.518, 5.58, 21.903], [5.769, 9.711, 21.61], [4.019, 5.579, 21.901], [7.519, 1.694, 23.373], [9.604, 1.087, 15.508], [7.519, 5.577, 21.9], [2.267, 6.992, 21.421], [2.268, 2.99, 22.998], [7.519, 10.828, 21.899], [4.018, 4.136, 23.426], [5.627, 5.829, 17.676], [3.995, 8.391, 19.107], [9.545, 1.561, 13.285], [3.958, 9.793, 16.924], [3.566, 7.327, 15.493], [5.386, 9.395, 14.995], [10.005, 3.491, 13.887], [8.883, 6.244, 17.798], [3.542, 3.769, 15.586], [9.217, 7.986, 13.105], [8.629, 2.814, 15.243], [7.817, 10.556, 15.633], [2.694, 2.392, 14.673], [2.001, 6.974, 16.219], [6.468, 10.587, 14.305], [5.728, 4.99, 13.924], [5.988, 7.088, 15.465], [2.117, 0.608, 17.84], [9.449, 6.101, 15.972], [0.562, 4.439, 18.344], [6.045, 3.497, 16.834], [10.016, 5.096, 14.527], [4.007, 0.7, 19.82]]}, "notes_on_the_results": {"known_limit": "Where our DFT code holds a lanthanide's 4f shell in the core, it uses pslibrary's PAW files with an added f projector. That projector was set by agreement with VASP, so a repeat in VASP isn't wholly independent. "}, "run_times": ["melt and quench of 2 cells with the learned potential PET-MAD, 64 runs (167 atoms): 2,218 to 6,392 s each on 4 vCPUs (AMD EPYC, Intel Xeon).", "r²SCAN relaxation in our DFT code, 128 runs (167 atoms): 130 to 1,013 s each on 16 vCPUs (AMD EPYC, Intel Xeon).", "HSE06 single point in our DFT code, 4 runs (167 atoms): 500 to 757 s each on 16 vCPUs (AMD EPYC)."]}